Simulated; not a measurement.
{"series": "H in silicides, between the sites", "what_changes": "the host", "about": "These values are gathered from the members' own records, and the series may have further members that aren't given here. A pair of members is compared in the methods that have both. The methods disagree on it if two put it in opposite orders, each by more than any stated margin, and it's otherwise too close to tell if one is within that margin. Signs are counted likewise. A percentage is null where the mean size is within the margin. Agreement between methods doesn't show that they're right.", "quantities": [{"quantity": "the static solution energy from the guest's element, in eV", "methods_and_checks": ["The guest's element is taken as H₂ gas. Calculated in VASP, in an ideal crystal, at r²SCAN's structures, which began from learned potentials' searches. The other methods are single points. We found no sound measurement for this sort of guest and host, so these values are unchecked."], "members": [{"member": "C49 TiSi₂", "r²SCAN": 1.13, "r²SCAN+rVV10": 1.1, "PBEsol": 0.94, "RPBE": 1.21}, {"member": "TiSi", "r²SCAN": 0.22, "r²SCAN+rVV10": 0.18, "PBEsol": -0.01, "RPBE": 0.37}, {"member": "TiSi₂", "r²SCAN": 0.54, "r²SCAN+rVV10": 0.51, "PBEsol": 0.32, "RPBE": 0.66}, {"member": "Ti₅Si₃", "r²SCAN": -0.62, "r²SCAN+rVV10": -0.67, "PBEsol": -0.75, "RPBE": -0.38}, {"member": "VSi₂", "r²SCAN": 0.93, "r²SCAN+rVV10": 0.9, "PBEsol": 0.71, "RPBE": 1.01}, {"member": "CoSi", "note": "Its own record lists a doubt.", "r²SCAN": 0.88, "r²SCAN+rVV10": 0.84, "PBEsol": 0.6, "RPBE": 0.94}, {"member": "CoSi₂", "r²SCAN": 0.91, "r²SCAN+rVV10": 0.87, "PBEsol": 0.67, "RPBE": 0.98}, {"member": "NiSi", "r²SCAN": 1.03, "r²SCAN+rVV10": 1.0, "PBEsol": 0.79, "RPBE": 1.1}, {"member": "NiSi₂", "r²SCAN": 1.73, "r²SCAN+rVV10": 1.66, "PBEsol": 1.27, "RPBE": 1.66}, {"member": "Ni₂Si", "r²SCAN": 0.98, "r²SCAN+rVV10": 0.95, "PBEsol": 0.75, "RPBE": 1.08}, {"member": "Ni₃Si", "note": "Its own record lists a doubt.", "r²SCAN": -0.12, "r²SCAN+rVV10": -0.15, "PBEsol": -0.32, "RPBE": 0.04}, {"member": "ZrSi₂", "r²SCAN": 0.98, "r²SCAN+rVV10": 0.95, "PBEsol": 0.86, "RPBE": 1.1}, {"member": "NbSi₂", "r²SCAN": 0.78, "r²SCAN+rVV10": 0.75, "PBEsol": 0.58, "RPBE": 0.89}, {"member": "MoSi₂", "note": "Its own record lists a doubt.", "r²SCAN": 1.23, "r²SCAN+rVV10": 1.2, "PBEsol": 0.98, "RPBE": 1.29}, {"member": "Mo₃Si", "r²SCAN": 1.03, "r²SCAN+rVV10": 1.01, "PBEsol": 0.86, "RPBE": 1.1}, {"member": "CsCl-type RuSi", "r²SCAN": 1.91, "r²SCAN+rVV10": 1.89, "PBEsol": 1.63, "RPBE": 1.85}, {"member": "RhSi", "r²SCAN": 0.68, "r²SCAN+rVV10": 0.65, "PBEsol": 0.49, "RPBE": 0.79}, {"member": "Pd₂Si", "r²SCAN": 0.71, "r²SCAN+rVV10": 0.69, "PBEsol": 0.5, "RPBE": 0.79}, {"member": "TaSi₂", "r²SCAN": 1.01, "r²SCAN+rVV10": 0.97, "PBEsol": 0.79, "RPBE": 1.09}, {"member": "WSi₂", "note": "Its own record lists a doubt.", "r²SCAN": 1.47, "r²SCAN+rVV10": 1.43, "PBEsol": 1.21, "RPBE": 1.52}, {"member": "IrSi", "r²SCAN": 0.61, "r²SCAN+rVV10": 0.59, "PBEsol": 0.44, "RPBE": 0.72}], "agreement": {"margin": 0.03, "all methods": {"on_each_member's_sign": {"agree": 19, "disagree": 1, "too_close_to_tell": 1}, "on_each_pair's_order": {"agree": 196, "disagree": 1, "too_close_to_tell": 13}}, "r²SCAN+rVV10 against r²SCAN": {"on_each_member's_sign": {"agree": 21, "disagree": 0}, "on_each_pair's_order": {"agree": 201, "disagree": 0, "too_close_to_tell": 9}, "mean_difference": -0.0333, "mean_absolute_difference_as_percent_of_the_mean_size": 3.6, "mean_absolute_difference_in_changes_between_members_as_percent_of_their_mean_size": 1.9}, "PBEsol against r²SCAN": {"on_each_member's_sign": {"agree": 20, "disagree": 0, "too_close_to_tell": 1}, "on_each_pair's_order": {"agree": 198, "disagree": 1, "too_close_to_tell": 11}, "mean_difference": -0.224, "mean_absolute_difference_as_percent_of_the_mean_size": 24.2, "mean_absolute_difference_in_changes_between_members_as_percent_of_their_mean_size": 11.2}, "RPBE against r²SCAN": {"on_each_member's_sign": {"agree": 20, "disagree": 1}, "on_each_pair's_order": {"agree": 197, "disagree": 0, "too_close_to_tell": 13}, "mean_difference": 0.0852, "mean_absolute_difference_as_percent_of_the_mean_size": 10.5, "mean_absolute_difference_in_changes_between_members_as_percent_of_their_mean_size": 11.2}}}, {"quantity": "the static migration barrier in the easiest direction, in eV"}, {"quantity": "log₁₀ of a lone interstitial's diffusivity in m²/s, in the fastest direction at 400 °C, by transition-state theory with the guest's own vibrations"}]}